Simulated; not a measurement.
{"formula": "Ru2TiSn", "space_group": "Fm-3m", "property": "point defect", "of": {"defect": "N on Sn's site"}, "method": {"name": "r²SCAN supercell at one k-point, searched from several starting structures in PBEsol, corrected for its size, and set against HSE06's band edges", "program": "VASP 6.6.1, with our DFT code for the band edges and the permittivity, and pydefect 0.10.1 for the correction"}, "notes": ["Charges from +1 to −3 were calculated, in a supercell of 52 atoms whose images lie 9.9 Å apart. There, at one mean-value k-point, away from Γ, VASP relaxed 18 defect structures with PBEsol, and then, with r²SCAN, the best at each charge that the defect held. A relaxation stops, often at its first step in the second functional, once it is predicted to gain under 4 meV more in the first or 8 meV in the second, and that gain is counted. One that runs out of steps may have up to 50 meV left. The size correction (after Kumagai and Oba) uses a static permittivity of 58, from our DFT code's perturbation theory with r²SCAN. That functional gives this crystal a direct gap of only 0.23 eV, so the permittivity is a rough one, from a coarse k-mesh that avoids the points of high symmetry.", "This method can miss carriers that trap themselves on low-spin Co in its oxides, so it may miss one on Ru here, and a shallow level may in truth be deep.", "N₂ is taken as no richer than at 1000 K and 1 bar, and all else is at 0 K.", "Only the nearest neighbours are listed, so longer bonds may be left out.", "The remaining notes are on the crystal's structure and ground state.", "In an intermetallic compound, boride, carbide or silicide of a transition metal, the gap in r²SCAN can be too wide as well as too narrow."], "caution": "Some of these results are doubtful; see the notes after them.", "values": {"host_band_gap_eV": 0.67, "stable_charges": null, "transition_levels": [{"charges": "0/-1", "above_valence_band_eV": null, "below_conduction_band_eV": null}], "formation_energy_with_fermi_level_at_valence_band_top_eV": {"0": null, "-1": 4.62}, "formation_energy_with_fermi_level_in_mid_gap_eV": null, "growth_for_these_energies": {"favours_the_defect": "most", "chemical_potentials_from_elements_at_0_K_eV": {"N": -1.55, "Sn": -0.25}, "in_equilibrium_with": ["elemental Ru", "solid TiN from the Materials Project"]}}, "structure": {"cell": {"a": 6.252}, "sites": [["Ru", "8c", 0.25, 0.25, 0.25], ["Ti", "4a", 0, 0, 0], ["Sn", "4b", 0.5, 0.5, 0.5]], "relaxed_in": "r²SCAN", "starting_structure": "a calculated one from the Materials Cloud three-dimensional crystals database, as copied in the data set Massive Atomic Diversity"}, "ground_state": {"method": "r²SCAN", "program": "our DFT code", "energy_above_hull_meV_per_atom": 0, "magnetic_order": "none"}, "notes_on_the_results": {"notes": ["Aligned by the mean electrostatic potential, HSE06's valence-band top lies 0.22 eV below r²SCAN's, and its conduction-band bottom 0.29 eV above r²SCAN's, whose gap is 0.16 eV with the supercell's settings. These values leave out spin–orbit coupling, which hardly changes the ground state's gap. Unless it is said below, a deep level stays put while those edges move, so its depth changes by that edge's shift.", "At a charge of −1, it has 1 Ti at 1.88 Å and 4 Ru at 2.08 Å, where Sn had 8 Ru at 2.71 Å and 6 Ti at 3.13 Å (of which 4 Ru are now 3.70 to 3.74 Å away and 5 Ti are now 3.45 to 4.52 Å away), and lies 1.5 Å off the site.", "These further numbers aren't settled. A state at a charge of −2 isn't counted, since a carrier might trap itself more deeply. If it is counted, then by r²SCAN's own states, at −1, −2 and −3, (−1/−2) lies 0.02 eV below the conduction-band bottom. A carrier in a wide orbital is counted from its band edge there, and moves with it from r²SCAN to HSE06. The energy of so spread an electron depends on the cell. At its one k-point, the perfect crystal's lowest empty level lies 0.14 eV above the conduction-band bottom.", "By a count of its electrons it could be a donor, but no run at a positive charge gave a state that is counted. r²SCAN's valence band lies above HSE06's, and may cover a donor level. So any level near that band may be wrong, and a positive charge may be stable. The hole at a charge of 0 may then be deep, so that charge's energy and levels aren't settled. That charge may be the lowest in mid-gap, so the energy there isn't settled.", "These numbers aren't settled, and are only for information. The charges that came out stable are 0 and −1. With the Fermi level at the valence-band top, the formation energy came out at 4.62 eV at a charge of 0. Counted from the valence-band top, the runs put the level (0/−1) at 0.00 eV. In mid-gap the formation energy came out at 4.28 eV."], "on_the_method": {"known_error": "Twenty donors' levels were 0.15 eV from measured ones on average, but the seven deeper than 0.1 eV were 0.4 off and the worst 1.4; formation energies were 0.5 eV off for Schottky and Frenkel pairs, nearly all in halides, and a like calculation of neutral oxygen vacancies was 0.8 eV off."}}, "run_times": {"this_property": ["Our DFT code, r²SCAN single point (4 atoms, 5×5×5 k-mesh): 4 s on 4 vCPUs (Intel Xeon Platinum 8259CL).", "Our DFT code, HSE06 single point (4 atoms, 6×6×6 k-mesh): 9 s on 16 vCPUs (AMD EPYC).", "Our DFT code, HSE06 single point with band energies (4 atoms, 6×6×6 k-mesh, bands at 2 k-points): 22 s on 16 vCPUs (AMD EPYC).", "Our DFT code, r²SCAN single point with band energies (4 atoms, 7×7×7 k-mesh, bands at 4 k-points): 4 s on 4 vCPUs (AMD EPYC).", "Our DFT code, r²SCAN DFPT permittivity and Born charges with their ground state (4 atoms, 5×5×5 k-mesh): 42 s on 4 vCPUs (AMD EPYC).", "Our DFT code, r²SCAN DFPT Γ-point phonons with their ground state (4 atoms, 5×5×5 k-mesh): 69 s on 4 vCPUs (AMD EPYC).", "pydefect, finite-size charge corrections, 19 runs: 2 to 3 s each on 4 vCPUs (AMD EPYC), summing to 44 s.", "Its runs, timed or not, include those on the perfect crystal, and any on an element, but not those behind its hull of competing phases."]}}